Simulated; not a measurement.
{"series": "O between two crystals of Ru2Al3(110)", "what_changes": "its amount", "about": "These values are gathered from the members' own records, and the series may have further members that aren't given here. A pair of members is compared in the methods that have both. The methods disagree on it if two put it in opposite orders, each by more than any stated margin, and it's otherwise too close to tell if one is within that margin. Signs are counted likewise. A percentage is null where the mean size is within the margin. Agreement between methods doesn't show that they're right.", "quantities": [{"quantity": "the specific resistance at 300 K, in fΩ m²", "methods_and_checks": ["Landauer transmission at zero bias between perfect leads, by plane-wave DFT, with every method on one structure. The value is 1/G − (1/G₁ + 1/G₂)/2, where G₁ and G₂ are the ballistic conductances of the two leads alone. A join with foreign atoms is in the lowest form that was found with the conductors' faces free to rearrange, and not as a process would leave it. Leads of one conductor are aligned or twinned, so their clean join has no ordinary grain boundary and little or no resistance, whereas two conductors' has its own. Its values can differ twofold between nearly tied forms, or between repeats. This method missed its lab check. On sharp joins of 27 pairs of elemental metals, the main method differed from the resistances measured in cold, mostly sputtered multilayers by a factor of 1.8 on average, with 16 too high, and several off by over threefold. A magnet counted by a quarter of the sum of its two spins' resistances. Without the 4 pairs that mix most in those samples the mean factor was 1.6. Where two pairs' measurements differ by over 75%, it ordered them rightly 83% of the time. Through a layer of h-BN it was many orders of magnitude under the one measurement, whose transferred sheet may not have been in clean contact. We found no usable measurement for a conducting liner, a residue or a compound's join."], "members": [{"member": "about 3 O atoms per nm²", "note": "It has 3.2 per nm². From the bottom up, the repeat's layers of atoms around the O are 6 Al + 4 Ru / 6 Al + 4 Ru / 1 O / 6 Al + 4 Ru + 1 O / 6 Al + 4 Ru / 6 Al + 4 Ru, with 2.2, 0.6, 1.7, 2.2 and 2.2 Å between their mean heights. The plane there that the fewest bonds between the leads' atoms cross has 91% as many as in the lower crystal, counting a bond as fading from 2.73 to 3.05 Å. Other forms, in r²SCAN: 1.1 (0.01 J/m² higher) and 0.882 (0.03 J/m² higher).", "r²SCAN": 1.06, "PBEsol": 1.03, "LAK": 1.13}, {"member": "about 7.5 O atoms per nm²", "note": "It has 8.0 per nm². From the bottom up, the repeat's layers of atoms around the O are 6 Al + 4 Ru / 6 Al + 4 Ru / 6 Al + 4 O + 2 Ru (over 1.6 Å) / 5 Al + 2 Ru + 1 O / 6 Ru + 4 Al (over 0.7 Å), with 2.2, 2.5, 1.9 and 2.1 Å between their mean heights. The plane there that the fewest bonds between the leads' atoms cross has 48% as many as in the lower crystal, counting a bond as fading from 2.73 to 3.05 Å. r²SCAN's resistance is with spin, and with moments of up to 0.4 μB at or near the join. Without spin the same structure has 6.61 fΩ m² (2% less). PBEsol and LDA lost those moments, which may be an artefact of r²SCAN, so the value without spin is the one to compare across methods. In PBEsol and LDA: some or all of the moments that the run started with faded. The largest moment between the leads is 0.4 μB in r²SCAN, 0.0 μB in PBEsol and 0.0 μB in LDA. Other forms, in r²SCAN: 6.86 (0.02 J/m² higher) and 6.24 (0.03 J/m² higher, and with no moments).", "r²SCAN": 6.73, "PBEsol": 6.06, "LDA": 5.97}], "agreement": {"margin": 0.02, "all methods": {"on_each_member's_sign": {"agree": 2, "disagree": 0}, "on_each_pair's_order": {"agree": 1, "disagree": 0}}, "PBEsol against r²SCAN": {"on_each_member's_sign": {"agree": 2, "disagree": 0}, "on_each_pair's_order": {"agree": 1, "disagree": 0}, "mean_difference": -0.35, "mean_absolute_difference_as_percent_of_the_mean_size": 9.0, "mean_absolute_difference_in_changes_between_members_as_percent_of_their_mean_size": 11.3}}}, {"quantity": "the least work of separation that was found, with the foreign atoms free to take either face, in J/m²", "methods_and_checks": ["Plane-wave DFT, at 0 K, with the other methods as single points. A join with foreign atoms is in the lowest form that was found with the conductors' faces free to rearrange, and not as a process would leave it. Leads of one conductor are aligned or twinned, so their clean join has no ordinary grain boundary and little or no resistance, whereas two conductors' has its own. Its values can differ twofold between nearly tied forms, or between repeats. The work of separation is the least that was found for a cut at the join, with the foreign atoms free to take any place on either face, so a fast crack may need more. The leads' atoms only relax after each such move, though that can rebuild a face. None comes from or goes to the bulk on parting, so the faces keep any vacancies of the join. Works of adhesion missed our lab check, on 12 similar pairs, nearly all with Cu. Clean cells at 0 K differed from the measurements, most of which were made hot, by 99% of their size on average (10 too high)."], "members": [{"member": "about 3 O atoms per nm²", "note": "It has 3.2 per nm². From the bottom up, the repeat's layers of atoms around the O are 6 Al + 4 Ru / 6 Al + 4 Ru / 1 O / 6 Al + 4 Ru + 1 O / 6 Al + 4 Ru / 6 Al + 4 Ru, with 2.2, 0.6, 1.7, 2.2 and 2.2 Å between their mean heights. The plane there that the fewest bonds between the leads' atoms cross has 91% as many as in the lower crystal, counting a bond as fading from 2.73 to 3.05 Å.", "r²SCAN": 3.35, "PBEsol": 3.5, "RPBE": 2.67}, {"member": "about 7.5 O atoms per nm²", "note": "It has 8.0 per nm². From the bottom up, the repeat's layers of atoms around the O are 6 Al + 4 Ru / 6 Al + 4 Ru / 6 Al + 4 O + 2 Ru (over 1.6 Å) / 5 Al + 2 Ru + 1 O / 6 Ru + 4 Al (over 0.7 Å), with 2.2, 2.5, 1.9 and 2.1 Å between their mean heights. The plane there that the fewest bonds between the leads' atoms cross has 48% as many as in the lower crystal, counting a bond as fading from 2.73 to 3.05 Å.", "r²SCAN": 2.6, "PBEsol": 2.71, "RPBE": 2.0}], "agreement": {"margin": 0.05, "all methods": {"on_each_member's_sign": {"agree": 2, "disagree": 0}, "on_each_pair's_order": {"agree": 1, "disagree": 0}}, "PBEsol against r²SCAN": {"on_each_member's_sign": {"agree": 2, "disagree": 0}, "on_each_pair's_order": {"agree": 1, "disagree": 0}, "mean_difference": 0.13, "mean_absolute_difference_as_percent_of_the_mean_size": 4.4, "mean_absolute_difference_in_changes_between_members_as_percent_of_their_mean_size": 5.3}, "RPBE against r²SCAN": {"on_each_member's_sign": {"agree": 2, "disagree": 0}, "on_each_pair's_order": {"agree": 1, "disagree": 0}, "mean_difference": -0.64, "mean_absolute_difference_as_percent_of_the_mean_size": 21.5, "mean_absolute_difference_in_changes_between_members_as_percent_of_their_mean_size": 10.7}}}]}